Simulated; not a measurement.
{"material": "amorphous Si₆₆Mg₂₆La₈ oxide", "nominal_atomic_percent": {"La": 2.96, "Mg": 9.63, "O": 62.96, "Si": 24.44}, "how_its_cells_were_made": "The learned potential PET-MAD-S 1.6 cooled 6 melts of about 100 atoms (starting temperature 3600 to 3900 K) at 80 to 87 K/ps, with its pressure corrected to DFT's, to 45% of their starting temperature, and then to 300 K in a few ps. VASP, in r²SCAN+rVV10 without spin, then relaxed each glass's atoms and volume at 0 K. Springs kept the hot anions from pairing. So fast a quench leaves more disorder than a real glass has, and the composition may really crystallise or unmix.", "cells": 6, "density": {"method": "The volume that VASP's r²SCAN+rVV10 gave after the learned potential's quench.", "known_error": "It was 4% from the measured density (root mean square) in 45 oxide glasses and dense films.", "g_per_cm3": 2.92}, "thermal_conductivity": {"method": "Calculated by the harmonic theory of Allen and Feldman, in r²SCAN+rVV10 without spin, by our plane-wave PAW DFT code. That relaxed each cell's atoms again at its volume, to 0.003 eV/Å, and found its force constants by perturbation theory, at 500 eV and Γ. They were interpolated to 4×4×4 wavevectors, with the long-ranged forces of the Born charges. A mode's diffusivity sums its couplings to the others by the heat flux, and we gave that sum's delta function a Gaussian's standard deviation of 1.4 meV, which is four spacings of the lower half of the modes. The modes have Bose–Einstein statistics, and the structure is frozen at every temperature. Anharmonicity, the long free paths of sound waves, any electrons' heat and a film's interfaces are left out.", "known_error": "It usually reads low, and it failed its check on films. For about 55 bulk oxide glasses at room temperature, it gave a median 0.8 of the measured value, and 0.65 to 1.1 for eight in ten. About a quarter of those were measured as diffusivities, which we multiplied by our own heat capacities. For 19 oxide and nitride films the median was 0.8 too, but that range was 0.5 to 1.6, and it predicted the changes between one laboratory's films no better than assuming none. In–Zn and In–Ga–Zn oxides read 0.45 to 0.75, and no oxide of Hf or Zr could be checked. Other temperatures are nearly unchecked, and the cold values can be much lower still, as Si₃N₄'s was at 100 K.", "numerical_tests": "In tests on three to fourteen oxide cells each, other k-points, a higher cutoff or HSE06 moved the value at 300 K by under 2%. Twice the atoms moved Al₂O₃'s by 2%, and SiO₂'s by −1 ± 8%. VASP's force constants, with our own sum, agreed within 3% in two cells.", "cautions": ["Some of these results are doubtful; see the notes after them."], "at_300_k_w_per_m_k": 0.865, "its_standard_error_over_the_cells": 0.03, "by_cell_at_300_k_w_per_m_k": {"1": 0.897, "2": 0.766, "3": 0.952, "4": 0.827, "5": 0.884, "6": 0.863}, "thermal_diffusivity_at_300_k_mm2_per_s": 0.436, "by_temperature_w_per_m_k": {"100 K": 0.422, "150 K": 0.595, "200 K": 0.716, "250 K": 0.802, "300 K": 0.865, "400 K": 0.95, "500 K": 1.0, "600 K": 1.04}, "notes_on_the_results": {"cautions": ["In cell 6, some interpolated modes away from Γ are imaginary, and are left out."]}}, "minimum_thermal_conductivity": {"method": "Cahill and Pohl's formula, for comparison, with the speeds of sound from Voigt's averages of VASP's r²SCAN+rVV10 elastic constants. For those a learned potential proposed how the ions follow a strain.", "known_error": "For about 75 oxides and nitrides, the value at 300 K was a median 1.0 times the measured one, and 0.7 to 1.6 for eight in ten. Such cells' Young's moduli average about a fifth under the measured ones, so the speeds are probably a tenth low.", "longitudinal_and_transverse_speeds_km_per_s": [5.68, 3.3], "at_300_k_w_per_m_k": 1.1, "at_high_temperature_w_per_m_k": 1.2}, "thermodynamics": {"method": "Our harmonic sums over the same r²SCAN+rVV10 modes of our DFT code, at constant volume.", "known_error": "They weren't checked against measurements. They leave out anharmonicity, expansion, the glass transition and the configurational entropy.", "heat_capacity_j_per_g_k": {"100 K": 0.25, "150 K": 0.392, "200 K": 0.508, "250 K": 0.602, "300 K": 0.678, "400 K": 0.791, "500 K": 0.865, "600 K": 0.915}, "vibrational_entropy_at_300_k_j_per_k_and_mole_of_atoms": 15.4, "zero_point_energy_mev_per_atom": 94.1}, "vibrations": {"method": "Our sums over the same harmonic r²SCAN+rVV10 modes and Allen–Feldman diffusivities of our DFT code, with the cells pooled. A participation ratio is 1 where all atoms share a mode's energy equally.", "known_error": "They weren't checked against measurements. In four cells of various glasses, VASP's wavenumbers agreed within about 5 cm⁻¹ (root mean square). So small a cell describes the lowest band poorly, and overstates a localised mode's participation ratio.", "columns": ["per cent of the modes", "their mean diffusivity in mm²/s", "per cent of the conductivity at 300 K", "their mean participation ratio at Γ", "per cent of the infrared intensity at Γ, by the Born charges of every cell"], "by_wavenumber_per_cm": {"0 to 100": [6.3, 0.76, 17.1, 0.28, 0.5], "100 to 200": [13.2, 0.584, 26.5, 0.44, 2.2], "200 to 300": [13.9, 0.482, 21.4, 0.44, 3.3], "300 to 400": [13.3, 0.386, 14.8, 0.45, 6.5], "400 to 500": [12.6, 0.339, 10.6, 0.47, 11.4], "500 to 600": [8.0, 0.259, 4.4, 0.36, 6.3], "600 to 700": [4.6, 0.18, 1.4, 0.29, 3.3], "700 to 800": [5.0, 0.167, 1.1, 0.24, 4.0], "800 to 900": [3.5, 0.083, 0.3, 0.12, 7.4], "900 to 1000": [6.7, 0.131, 0.7, 0.15, 24.0], "1000 to 1100": [8.2, 0.224, 1.1, 0.2, 21.0], "1100 to 1200": [4.2, 0.244, 0.5, 0.12, 9.3], "1200 to 1300": [0.5, 0.109, 0.0, 0.03, 0.9]}}, "dielectric_response": {"method": "Perturbation theory in r²SCAN+rVV10 by our DFT code, on a shifted 2×2×2 mesh, with the ions' part from the harmonic modes at Γ. One soft mode can dominate that part in a cell, so these are medians over every cell.", "known_error": "These weren't themselves checked against measurements. In 356 oxide cells both constants were a median 2% above those of a method in VASP, whose static constant erred by about 25% against measured oxides. That one was 1.6 to 1.8 times too high for five of nine films with much La or Zr, and only 0.4 to 0.6 of the four highest measured constants, those of Nb₂O₅, SrTa₂O₆, LaLuO₃ and a bismuth borate.", "electronic_dielectric_constant": 2.53, "static_dielectric_constant": 6.64, "mean_born_charges_e": {"La": 3.82, "Mg": 2.04, "O": -1.72, "Si": 3.15}}, "run_times": ["r²SCAN+rVV10 relaxation, perturbation theory with a field and Allen–Feldman sums in our DFT code, 6 runs (97 to 100 atoms): 392 to 462 s each on 16 vCPUs (AMD EPYC, Intel Xeon)."]}